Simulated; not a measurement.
{"material": "amorphous SiO₂/largely crystalline HfO₂ with an oxide layer of 50% Tm and 50% Zr", "family": "dipole layers between amorphous silica and largely crystalline hafnia", "design": {"dopant": "Tm", "codopant": "Zr", "share": 50}, "added_cations_1e14_per_cm2": {"Tm": 3.63, "Zr": 3.63}, "method": "Learned potentials made this structure. NEP89 quenched the two films, and PET-MAD relaxed them, and then, with every mass set to 25 u, melted the middle of the stack at 5000 K, held it at 3200 K for 4.5 ps, cooled it to 1400 K in 9 ps and then to 100 K, and relaxed it. r²SCAN in our DFT code at 500 eV (PAW, Γ point, dipole correction) then relaxed it for up to 12 steps, towards 0.12 eV/Å. Atoms tagged 0 stayed where the potentials put them, and those tagged 2 moved as one body. The undoped stacks' and crystalline oxides' values were calculated beforehand in our DFT code, with the same PAW files. A threshold shift is the vacuum step of a blank, which is the same stack with a layer of HfO₂, less this stack's. The learned potential is poor for open 4f shells, so it melted Lu in place of Tm, and only the DFT relaxation tells the two apart. There Tm is trivalent, with its 4f electrons held in the core, so their levels are left out of the gap.", "check_against_measurements": "This method missed its check: for six elements, differences between mean shifts were 0.32 V off, where 0.25 was allowed and predicting no change gives 0.44. That supports a large change's direction, and not its size. The other quantities are unchecked. No measured shift was compared for Tm. No measured shift was compared for Zr.", "limits": "There is no silicon channel, gate metal or fixed charge, and the layer was put at the interface by hand. The potentials have no explicit long-range electrostatics. PET-MAD's energies favour large dipoles more than r²SCAN's do, so it probably exaggerates differences between layers. The slab's free faces can set its gap. The melt's height is fixed by an assumed volume for each oxide, which the added thickness mostly repeats.", "note": "This is one small glass. Its step scatters from glass to glass by 0.6 to 1.2 V, depending on the layer, so only the mean of many is a prediction. A state's shares are as our DFT code divides it among the atoms, and another division would give other shares.", "caution": "Some of these results are doubtful; see the notes after them.", "zero_of_the_shifts": "The blank only adds HfO₂ to HfO₂, which should shift nothing, yet its vacuum step lies 0.26 ± 0.05 V from that of the stack with no layer, for an unknown cause. So the zero of these shifts is unsure by about that much, and those from the blank were mostly more negative than the measured ones. This layer's mean shift is negative from the blank and positive from the stack with no layer, so the calculation doesn't show which way it moves a threshold.", "threshold_shift_of_all_cells_V": {"mean": -0.135, "standard_error": 0.071, "cells": 128, "mean_from_the_stack_with_no_layer": 0.13}, "r2SCAN": {"vacuum_step_hafnia_less_silica_eV": -0.855, "slab_gap_eV": 4.195, "highest_filled_state_shares": {"Si": 0.01, "O": 0.96, "Hf": 0.03, "Tm": 0.0, "Zr": 0.0}, "lowest_empty_state_shares": {"Si": 0.0, "O": 0.4, "Hf": 0.59, "Tm": 0.0, "Zr": 0.01}, "threshold_shift_V": 0.234, "largest_force_left_eV_per_angstrom": 0.065, "dopants": {"Tm": {"effective_coordination_number": 5.14, "oxygen_bond_angstrom": 2.191, "share_of_its_oxygens_on_Si": 0.72, "share_of_its_oxygens_on_Hf": 0.39}, "Zr": {"effective_coordination_number": 5.37, "oxygen_bond_angstrom": 2.074, "share_of_its_oxygens_on_Si": 0.36, "share_of_its_oxygens_on_Hf": 0.68}}, "Si_O_Si_bridges": 39, "oxygens_on_one_Si": 18, "O_O_bonds": 0}, "structure_from_the_learned_potentials": {"cell_angstrom": [10.5, 10.5, 29.0], "elements": "Si O O Si Si O O O O Si O O O Si O Si O Si O O O O Si O Si Si Si Si O O Si O O O Si Si Si Si O O O O Si O O O Si O O O O O O O O Si O O O O O O O O O Si O Si O Si O Si O O O Hf O O Hf O Hf Hf Hf O O Hf Hf O Hf O O O Hf O Hf O O O O O Hf Hf O O Hf O Hf O O O O O O Hf Hf O O Hf O O O O O Hf O Hf O O O Hf O Hf O O O Hf Hf O O Hf O O O O Tm O O O Tm Zr O O O Zr O Tm O Tm O O O O O Zr O Zr", "tags": "0111101011101010110111000111001100110100100001010011111111011110001000012122112121212112222112111121222122111121111221221211222222122112121121211111111111111111111111", "positions_angstrom": [[6.169, 8.598, 8.395], [9.59, 9.996, 12.471], [9.585, 3.018, 9.828], [8.948, 9.969, 11.021], [7.883, 6.069, 11.771], [3.147, 6.063, 6.636], [1.794, 1.073, 11.324], [7.966, 6.501, 5.892], [3.171, 7.306, 11.109], [4.454, 8.396, 11.025], [3.734, 9.852, 11.001], [3.481, 0.656, 8.055], [3.695, 1.4, 14.442], [1.668, 5.991, 7.326], [5.348, 8.145, 9.73], [1.436, 3.488, 6.026], [7.056, 8.179, 15.116], [9.875, 2.652, 14.213], [7.749, 8.847, 8.586], [1.147, 5.363, 16.601], [5.378, 1.114, 10.05], [0.597, 6.616, 10.971], [9.06, 3.06, 6.372], [9.16, 4.525, 7.016], [2.323, 1.757, 8.243], [8.783, 3.062, 11.254], [4.596, 2.079, 13.264], [1.711, 7.389, 10.213], [2.502, 4.258, 5.013], [5.231, 5.897, 5.236], [8.55, 7.655, 9.372], [8.988, 6.812, 12.629], [0.892, 1.212, 8.764], [1.892, 6.64, 8.805], [2.13, 9.998, 11.303], [6.431, 0.991, 11.251], [6.396, 6.218, 6.379], [10.043, 9.334, 16.906], [6.425, 4.864, 7.317], [9.197, 1.808, 7.406], [6.581, 5.725, 12.634], [5.918, 7.503, 7.235], [6.14, 3.351, 6.74], [2.119, 2.193, 6.69], [5.834, 2.175, 7.809], [2.82, 2.716, 9.476], [3.899, 4.96, 5.663], [8.512, 2.394, 15.039], [10.445, 3.09, 5.432], [4.702, 3.563, 5.99], [1.499, 9.022, 10.15], [0.604, 1.727, 14.539], [10.324, 4.279, 14.474], [7.346, 2.331, 11.24], [8.685, 4.661, 11.462], [2.44, 2.587, 11.085], [1.541, 3.764, 11.612], [9.21, 0.583, 9.86], [7.493, 2.953, 5.857], [5.425, 3.223, 14.001], [7.598, 6.715, 10.306], [9.406, 8.547, 10.377], [9.602, 2.642, 12.581], [9.209, 6.753, 8.223], [0.376, 6.528, 6.405], [5.028, 0.92, 8.474], [7.293, 10.126, 11.226], [9.854, 1.72, 8.888], [5.696, 10.062, 7.974], [9.309, 6.097, 6.775], [1.32, 4.409, 7.386], [10.28, 5.396, 15.721], [7.377, 10.104, 22.169], [5.511, 6.183, 20.033], [2.124, 2.368, 23.934], [5.628, 3.74, 22.459], [1.282, 6.769, 13.605], [5.878, 0.498, 15.934], [3.879, 6.323, 23.562], [2.094, 8.734, 20.271], [2.127, 3.738, 22.462], [4.252, 1.676, 16.497], [9.127, 8.99, 22.462], [5.771, 2.96, 16.881], [5.63, 5.178, 23.985], [7.586, 1.765, 19.928], [0.169, 7.81, 19.74], [7.376, 7.578, 21.978], [0.379, 6.325, 23.562], [0.374, 7.577, 21.977], [9.127, 7.62, 23.935], [5.74, 8.659, 20.418], [2.488, 10.011, 18.477], [5.629, 10.428, 23.985], [9.089, 4.512, 18.668], [5.673, 0.882, 20.311], [1.802, 6.318, 19.468], [2.466, 0.515, 16.696], [2.124, 7.618, 23.937], [0.352, 3.447, 18.413], [2.126, 8.989, 22.463], [7.379, 6.325, 23.561], [3.872, 7.577, 21.978], [3.964, 8.614, 18.407], [0.378, 1.076, 23.56], [0.377, 10.103, 22.171], [0.417, 2.121, 19.957], [9.4, 6.208, 19.739], [2.254, 3.534, 20.293], [6.227, 5.595, 16.167], [0.374, 2.326, 21.975], [0.607, 9.398, 18.203], [9.102, 3.432, 20.412], [3.092, 7.546, 13.469], [7.316, 7.188, 19.879], [9.127, 10.428, 23.985], [3.871, 2.326, 21.976], [5.588, 4.617, 18.171], [0.379, 4.854, 22.172], [2.128, 10.427, 23.986], [3.477, 3.094, 17.963], [5.625, 2.37, 23.931], [7.337, 5.601, 18.477], [3.752, 7.143, 19.788], [2.13, 5.177, 23.987], [3.878, 1.076, 23.56], [9.125, 2.37, 23.931], [3.878, 4.853, 22.172], [5.625, 7.619, 23.933], [9.128, 3.74, 22.459], [4.311, 0.688, 18.301], [7.378, 1.076, 23.558], [3.877, 10.102, 22.172], [6.837, 8.143, 18.132], [3.937, 5.909, 14.135], [5.627, 8.99, 22.461], [3.998, 2.135, 19.864], [7.373, 2.329, 21.975], [5.558, 3.473, 19.935], [5.751, 9.789, 18.822], [9.129, 5.178, 23.985], [0.386, 9.177, 15.504], [7.378, 4.855, 22.169], [9.387, 7.956, 17.504], [10.171, 8.247, 13.611], [9.113, 0.124, 16.673], [5.653, 0.892, 12.732], [2.128, 0.996, 19.756], [1.837, 0.102, 14.711], [7.607, 1.526, 16.62], [3.903, 5.697, 18.16], [1.835, 9.342, 12.786], [9.05, 4.992, 16.706], [7.78, 7.013, 16.503], [5.014, 8.233, 12.53], [0.306, 5.218, 12.415], [7.915, 2.879, 18.224], [5.651, 9.488, 14.312], [9.558, 6.753, 15.181], [9.387, 0.925, 19.955], [7.244, 0.467, 18.376], [3.65, 8.919, 14.773], [8.993, 8.655, 20.365], [2.088, 4.66, 18.289], [3.825, 2.587, 11.963], [5.674, 5.158, 14.296]]}, "structure_after_r2SCAN": {"cell_angstrom": [10.5, 10.5, 29.0], "elements": "Si O O Si Si O O O O Si O O O Si O Si O Si O O O O Si O Si Si Si Si O O Si O O O Si Si Si Si O O O O Si O O O Si O O O O O O O O Si O O O O O O O O O Si O Si O Si O Si O O O Hf O O Hf O Hf Hf Hf O O Hf Hf O Hf O O O Hf O Hf O O O O O Hf Hf O O Hf O Hf O O O O O O Hf Hf O O Hf O O O O O Hf O Hf O O O Hf O Hf O O O Hf Hf O O Hf O O O O Tm O O O Tm Zr O O O Zr O Tm O Tm O O O O O Zr O Zr", "tags": "0111101011101010110111000111001100110100100001010011111111011110001000012122112121212112222112111121222122111121111221221211222222122112121121211111111111111111111111", "positions_angstrom": [[6.169, 8.598, 8.395], [9.62, 10.062, 12.43], [9.6, 3.032, 9.797], [8.949, 9.987, 10.999], [7.874, 6.082, 11.731], [3.147, 6.063, 6.636], [1.88, 1.1, 11.312], [7.966, 6.501, 5.892], [3.179, 7.309, 11.091], [4.474, 8.38, 11.016], [3.784, 9.849, 11.002], [3.481, 0.656, 8.055], [3.737, 1.445, 14.365], [1.668, 5.991, 7.326], [5.349, 8.13, 9.715], [1.436, 3.488, 6.026], [7.021, 8.077, 15.022], [9.942, 2.711, 14.158], [7.749, 8.847, 8.586], [1.233, 5.441, 16.515], [5.392, 1.122, 10.043], [0.596, 6.715, 10.981], [9.06, 3.06, 6.372], [9.16, 4.525, 7.016], [2.323, 1.757, 8.243], [8.798, 3.09, 11.217], [4.654, 2.134, 13.218], [1.729, 7.43, 10.194], [2.502, 4.258, 5.013], [5.231, 5.897, 5.236], [8.561, 7.672, 9.364], [8.974, 6.818, 12.595], [0.892, 1.212, 8.764], [1.892, 6.64, 8.805], [2.178, 10.016, 11.267], [6.457, 0.994, 11.229], [6.396, 6.218, 6.379], [10.121, 9.376, 16.802], [6.425, 4.864, 7.317], [9.197, 1.808, 7.406], [6.554, 5.715, 12.55], [5.918, 7.503, 7.235], [6.14, 3.351, 6.74], [2.119, 2.193, 6.69], [5.834, 2.175, 7.809], [2.859, 2.735, 9.435], [3.899, 4.96, 5.663], [8.567, 2.459, 14.95], [10.445, 3.09, 5.432], [4.702, 3.563, 5.99], [1.556, 9.064, 10.088], [0.67, 1.787, 14.476], [10.398, 4.331, 14.409], [7.385, 2.324, 11.229], [8.672, 4.686, 11.382], [2.512, 2.617, 11.047], [1.604, 3.804, 11.53], [9.186, 0.586, 9.827], [7.493, 2.953, 5.857], [5.478, 3.27, 13.977], [7.588, 6.746, 10.279], [9.424, 8.57, 10.36], [9.679, 2.737, 12.523], [9.209, 6.753, 8.223], [0.376, 6.528, 6.405], [5.028, 0.92, 8.474], [7.296, 10.116, 11.209], [9.854, 1.72, 8.888], [5.696, 10.062, 7.974], [9.309, 6.097, 6.775], [1.32, 4.409, 7.386], [10.369, 5.467, 15.638], [7.497, 10.159, 22.049], [5.625, 6.228, 19.904], [2.243, 2.424, 23.815], [5.747, 3.795, 22.339], [1.331, 6.732, 13.562], [5.933, 0.509, 15.864], [3.999, 6.379, 23.442], [2.214, 8.796, 20.148], [2.247, 3.794, 22.342], [4.328, 1.734, 16.413], [9.246, 9.045, 22.342], [5.877, 2.964, 16.828], [5.75, 5.233, 23.866], [7.688, 1.817, 19.819], [0.281, 7.865, 19.615], [7.496, 7.633, 21.858], [0.499, 6.38, 23.442], [0.494, 7.632, 21.858], [9.247, 7.675, 23.815], [5.86, 8.705, 20.295], [2.59, 10.062, 18.373], [5.749, 10.484, 23.865], [9.206, 4.555, 18.569], [5.769, 0.916, 20.207], [1.915, 6.382, 19.368], [2.545, 0.569, 16.603], [2.244, 7.674, 23.817], [0.466, 3.504, 18.306], [2.246, 9.044, 22.343], [7.499, 6.38, 23.441], [3.992, 7.632, 21.859], [4.076, 8.665, 18.284], [0.497, 1.131, 23.44], [0.497, 10.158, 22.052], [0.527, 2.167, 19.845], [9.529, 6.26, 19.624], [2.369, 3.599, 20.178], [6.307, 5.587, 16.151], [0.493, 2.382, 21.856], [0.704, 9.473, 18.078], [9.21, 3.485, 20.3], [3.126, 7.517, 13.455], [7.442, 7.245, 19.774], [9.247, 10.483, 23.865], [3.99, 2.382, 21.856], [5.7, 4.684, 18.089], [0.499, 4.909, 22.052], [2.248, 10.482, 23.866], [3.573, 3.152, 17.853], [5.744, 2.425, 23.811], [7.461, 5.652, 18.399], [3.869, 7.204, 19.671], [2.25, 5.232, 23.867], [3.997, 1.131, 23.44], [9.244, 2.425, 23.811], [3.997, 4.908, 22.052], [5.745, 7.675, 23.814], [9.247, 3.796, 22.34], [4.402, 0.736, 18.204], [7.498, 1.132, 23.438], [3.996, 10.158, 22.052], [6.951, 8.19, 18.019], [3.992, 5.921, 14.166], [5.746, 9.046, 22.341], [4.112, 2.182, 19.758], [7.492, 2.384, 21.855], [5.688, 3.506, 19.838], [5.853, 9.836, 18.699], [9.248, 5.234, 23.865], [0.45, 9.208, 15.395], [7.498, 4.911, 22.05], [9.492, 7.991, 17.415], [10.246, 8.251, 13.492], [9.159, 0.137, 16.546], [5.689, 0.925, 12.708], [2.237, 1.054, 19.648], [1.903, 0.141, 14.631], [7.663, 1.577, 16.535], [4.005, 5.752, 18.07], [1.844, 9.333, 12.726], [9.134, 5.046, 16.61], [7.871, 7.024, 16.445], [5.044, 8.2, 12.508], [0.314, 5.204, 12.339], [8.038, 2.925, 18.112], [5.67, 9.484, 14.272], [9.631, 6.815, 15.102], [9.498, 0.986, 19.846], [7.349, 0.52, 18.28], [3.664, 8.94, 14.712], [9.114, 8.706, 20.248], [2.198, 4.719, 18.2], [3.901, 2.656, 11.911], [5.746, 5.206, 14.277]]}, "notes_on_the_results": {"known_limit": "Where our DFT code holds a lanthanide's 4f shell in the core, it uses pslibrary's PAW files with an added f projector. That projector was set by agreement with VASP, so a repeat in VASP isn't wholly independent. "}, "run_times": ["melt and quench of 2 cells with the learned potential PET-MAD, 64 runs (166 atoms): 2,627 to 6,850 s each on 4 vCPUs (AMD EPYC, Intel Xeon).", "r²SCAN relaxation in our DFT code, 128 runs (166 atoms): 137 to 1,995 s each on 16 vCPUs (AMD EPYC, Intel Xeon).", "HSE06 single point in our DFT code, 4 runs (166 atoms): 693 to 1,357 s each on 16 vCPUs (AMD EPYC, Intel Xeon)."]}